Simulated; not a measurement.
{"formula": "K2Na2P4O12·2H2O", "space_group": "P-1", "property": "band gap", "method": {"name": "HSE06, without phonons or spin–orbit coupling, but for the values that name the coupling", "program": "dft"}, "notes": ["Coordinates of k are in the reciprocal axes of the conventional cell."], "structure": {"cell": {"a": 7.867, "b": 7.886, "c": 11.284, "alpha": 73.34, "beta": 84.43, "gamma": 90.12}, "sites": [["K", "2i", 0.161, 0.237, 0.0622], ["K", "2i", 0.275, 0.3561, 0.4368], ["Na", "2i", 0.167, 0.8527, 0.5785], ["Na", "2i", 0.3765, 0.7903, 0.0765], ["H", "2i", 0.3121, 0.9989, 0.3444], ["H", "2i", 0.4797, 0.0388, 0.3881], ["H", "2i", 0.4548, 0.7791, 0.8416], ["H", "2i", 0.488, 0.4103, 0.1187], ["P", "2i", 0.0085, 0.5266, 0.2091], ["P", "2i", 0.0531, 0.8421, 0.2913], ["P", "2i", 0.2837, 0.0673, 0.7897], ["P", "2i", 0.3547, 0.4482, 0.7126], ["O", "2i", 0.0084, 0.1273, 0.588], ["O", "2i", 0.0327, 0.6311, 0.3116], ["O", "2i", 0.0347, 0.337, 0.2724], ["O", "2i", 0.0776, 0.0782, 0.8121], ["O", "2i", 0.1071, 0.6176, 0.0884], ["O", "2i", 0.1918, 0.4431, 0.8127], ["O", "2i", 0.2259, 0.9086, 0.2292], ["O", "2i", 0.3254, 0.9282, 0.7268], ["O", "2i", 0.3339, 0.2555, 0.6885], ["O", "2i", 0.3357, 0.582, 0.5922], ["O", "2i", 0.3497, 0.0576, 0.9103], ["O", "2i", 0.3574, 0.0317, 0.4126], ["O", "2i", 0.4906, 0.3032, 0.0921], ["O", "2i", 0.4892, 0.5509, 0.223]], "relaxed_in": "r²SCAN", "starting_structure": "a measured one from the Crystallography Open Database"}, "values": {"band_gap_eV": 7.33, "gap_type": "indirect", "valence_top_at": "zone-boundary point k = (0.5, 0.5, 0.5)", "conduction_bottom_at": "Γ", "least_direct_gap_eV": 7.38, "least_direct_gap_at": "Γ", "band_gap_with_spin_orbit_eV": 7.33}, "ground_state": {"method": "r²SCAN", "program": "dft", "energy_above_hull_meV_per_atom": 21, "band_gap_eV": 6.18, "magnetic_order": "none"}, "notes_on_the_results": {"notes": ["Spin–orbit coupling doesn't change the gap in r²SCAN on this structure, and so is taken not to change HSE06's."], "on_the_method": {"known_error": "In our tests on 19 crystals other than halides to which it gave over 6 eV, HSE06 missed the measured gap, mostly an edge of absorption, by 0.65 eV on average, and was usually too narrow."}}, "run_times": {"this_property": ["HSE06 single point with band energies (52 atoms, 12 k-points, bands at 6 k-points): 38 s on 32 vCPUs (AMD EPYC).", "r²SCAN+SOC single point with band energies (52 atoms, 18 k-points, with a search for the band edges over many further k-points): 44 s on 16 vCPUs (AMD EPYC).", "Together these used 32 vCPU-minutes.", "Of these, the runs added for a study of the band edges with spin–orbit coupling (methods run: r²SCAN+SOC) used 12 vCPU-minutes.", "A calculation may also rest on runs that weren't added for it."]}}